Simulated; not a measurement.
{"formula": "Cd0.625Pd0.375Se", "space_group": "P6_3mc", "property": "random alloy", "of": {"alloy": "Cd1-xPdxSe", "x": 0.375}, "method": {"name": "r²SCAN+rVV10 on a special quasirandom cell of 64 atoms, at 0 K and without the entropy of mixing; the gap is HSE06's without spin–orbit coupling, from that cell's highest filled level to its lowest empty one", "program": "The DFT code, and icet 4.0 for the arrangement", "known_error": "We have no test on such magnets, and in our tests on 44 magnetic insulators of 3d metals HSE06 missed the measured gap by 0.7 eV on average."}, "notes": ["The gap is that of one small arrangement, whose outermost levels may lie on a few atoms, so it can differ in a larger cell.", "Without a U, r²SCAN's gap in a compound with moments on an open d shell can be several times too narrow, or missing.", "HSE06 can hold up the moments of an open d shell, and open a false gap in a compound that is really a metal, or make a real gap far too wide.", "The distances are means over each shared site's 4 nearest atoms in the structure that is given, and leave out any bond that the cell has formed since."], "caution": "Some of these results are doubtful; see the notes after them.", "structure": {"cell": {"a": 4.093, "c": 6.815}, "sites": [[{"Cd": 0.625, "Pd": 0.375}, "2b", "1/3", "2/3", 0], ["Se", "2b", "1/3", "2/3", 0.3645]], "relaxed_in": "r²SCAN+rVV10", "starting_structure": "one between the relaxed CdSe and PdSe, both begun in the structure of CdSe, which is a measured one from the Crystallography Open Database"}, "values": {"band_gap_eV": 0.45, "mixing_energy_meV_per_atom": 62.1, "interaction_parameter_eV_per_shared_site": 0.53, "formation_energy_eV_per_atom": -0.423, "net_spin_moment_μB_per_atom": 0.03, "mean_sizes_of_spin_moments_in_atomic_spheres_μB": {"Pd": 0.07}, "density_g_per_cm3": 6.49, "volume_Å3_per_atom": 24.2, "volume_above_vegards_law_percent": -4.0, "mean_lengths_of_the_given_structures_bonds_Å": {"Cd–Se": 2.67, "Pd–Se": 2.5}}, "ground_state": {"method": "r²SCAN+rVV10", "program": "dft", "energy_above_hull_meV_per_atom": 173}, "notes_on_the_results": {"notes": ["The cell didn't keep the structure that is given, since its atoms moved up to 1.2 Å from their sites, the atoms of one kind of site moved 0.47 Å together and it was strained by 12%, so its values are those of a distorted form.", "PdSe keeps this space group, but differs much from CdSe in its atoms' places or its cell's shape, and the mixing energy and Vegard's law are taken from that form.", "By a learned potential, PdSe would distort in this structure and gain 72 meV per atom. Its energy and volume leave that out, while the alloy's cell was free to distort, so the mixing energy may be too low, and the departure from Vegard's law may be the distortion's.", "Among measured and predicted phases the hull is of CdSe (P6_3mc) and PdSe (P4_2/m), and lies 111 meV per atom below those end members.", "Neither end member was found to have moments, and the cell was started with parallel spins on Pd. Another cell, which was started without spin, gave a mixing energy of 63.1 meV per atom, at x = 0.375. No other start was tried, so a lower state may exist.", "Two Pd atoms in the cell lie only 2.77 Å apart, against 3.40 for the nearest two of Cd, so its values may be those of bonded pairs.", "The structure is the supercell's average, in CdSe's symmetry, and the atoms lie up to 1.24 Å from its sites. A learned potential took the relaxation's first steps, and DFT finished it.", "The formation energy is relative to hcp Cd, fcc Pd (ferromagnetic in r²SCAN+rVV10, unlike the real metal; the moments lower that metal by about 10 meV per Pd atom) and trigonal Se."]}, "run_times": {"this_property": ["r²SCAN+rVV10 single point, 2 runs (4 atoms): 6 s (486 k-points) and 10 s (108 k-points, spin-polarised) on 4 vCPUs (AMD EPYC).", "r²SCAN+rVV10 relaxation (4 atoms, 108 k-points, 5 steps): 6 s on 4 vCPUs (AMD EPYC 9R45).", "r²SCAN+rVV10 single point with band energies, 2 runs (4 atoms, 108 k-points): 7 s (bands at 3 k-points) and 12 s (bands at 64 k-points) on 4 vCPUs (Intel Xeon).", "The learned potential PET-MAD, first guess at the structure, which DFT may not use (4 atoms): 11 s on 4 vCPUs (AMD EPYC).", "r²SCAN+rVV10 single point, 9 runs: from 9 s (4 atoms, 600 k-points, light settings) to 20 s (8 atoms, 300 k-points, spin-polarised, light settings) on 4 vCPUs (Intel Xeon), summing to 1.9 min.", "r²SCAN+rVV10 single point, 6 runs: from 4 s (8 atoms, 250 k-points, spin-polarised, light settings) to 11 min (64 atoms, 72 k-points, spin-polarised) on 16 vCPUs, summing to 18 min.", "r²SCAN+rVV10 relaxation, 5 runs: from 6 s (4 atoms, 600 k-points, spin-polarised, 7 steps) to 5.1 min (64 atoms, 3×3×3 k-mesh, spin-polarised, 7 steps) on 16 vCPUs, summing to 11 min.", "r²SCAN+rVV10 relaxation, 3 runs (4 atoms): from 8 s (256 k-points, 3 steps) to 45 s (196 k-points, spin-polarised, 11 steps) on 4 vCPUs (Intel Xeon), summing to 83 s.", "r²SCAN+rVV10 single point with band energies (4 atoms, 726 k-points, bands at 199 k-points): 25 s on 4 vCPUs (Intel Xeon).", "r²SCAN+rVV10 single point with band energies, 3 runs (64 atoms, 72 k-points, spin-polarised): from 25 min (bands at 45 k-points) to 49 min (bands at 104 k-points) on 16 vCPUs (Intel Xeon), summing to 1.7 h.", "The learned potential PET-OMat, relaxations of the shaken end members, with the choice of their supercell (64 atoms): 96 s on 4 vCPUs (AMD EPYC).", "icet and the learned potential PET-OMat, search for a special quasirandom structure, and its relaxation to start DFT from (64 atoms): 91 s on 4 vCPUs (AMD EPYC).", "r²SCAN+rVV10 relaxation, unconverged, 8 runs (64 atoms, 3×3×3 k-mesh, 6 steps): from 3.9 min to 44 min (spin-polarised) on 16 vCPUs, summing to 1.9 h.", "HSE06 single point with band energies (64 atoms, 8 k-points, bands at 3 k-points, spin-polarised): 4.6 h on 32 vCPUs (AMD EPYC).", "PBEsol+U single point, 2 runs (64 atoms, 4 k-points, spin-polarised): 19 to 69 s each on 16 vCPUs.", "PBEsol+U search for the lowest filling of the orbitals (64 atoms, 4 k-points, spin-polarised, light settings): 5.2 min on 16 vCPUs (Intel Xeon).", "The DFT code, check of an input that wasn't run, unfinished: 29 s on 32 vCPUs (Intel Xeon).", "Together these used 213 vCPU-hours.", "Its runs, timed or not, include those on its pure end members."]}}